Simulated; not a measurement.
{"series": "Si2H6* + F* → SiH3SiH2* + HF* on CsCl-type RuSi(110)", "what_changes": "the layer that covers the face", "about": "These values are gathered from the members' own records, and the series may have further members that aren't given here. A pair of members is compared in the methods that have both. The methods disagree on it if two put it in opposite orders, each by more than any stated margin, and it's otherwise too close to tell if one is within that margin. Signs are counted likewise. A percentage is null where the mean size is within the margin. Agreement between methods doesn't show that they're right.", "quantities": [{"quantity": "the top above the reactants, in eV", "methods_and_checks": ["Plane-wave PAW DFT. rev-vdW-DF2 made the structures and vibrations, from starts that learned potentials proposed, and r²SCAN+rVV10, optB88-vdW and RPBE are single points on those structures. optB88-vdW is close kin to rev-vdW-DF2, so their agreement shows little. RPBE has no dispersion, so it binds large fragments too weakly, to the slab and to each other. A star marks what is adsorbed. Energies are electronic, with no zero-point energy unless they say so. PET-MAD ran with D3 dispersion. A covered cell keeps its whole layer, and no barrier to getting through that is counted. Against 15 barriers of small molecules on Ru, Rh, Ir and NiAl, derived from measurements (three are those of functionals that match molecular beams, one of them RPBE), the mean absolute error was 0.41 eV (46% of the mean size) in rev-vdW-DF2, 0.50 (55%) in r²SCAN+rVV10, 0.35 (39%) in optB88-vdW and 0.16 (18%) in RPBE. On average rev-vdW-DF2 put the 7 from the gas 0.56 eV (77%) too low, the 5 splittings on the surface 0.29 eV (31%) too low and the 3 recombinations 0.28 eV (22%) too high. In rev-vdW-DF2, 29 differences between them of over 0.2 eV (0.87 on average) were 58% off, and 86% had the right sign. So rev-vdW-DF2 missed our pass mark (0.2 eV and 25%, with differences under 50% off and 85% right in sign). RPBE met it. Trends between faces are barely tested. No measured case had a halogen, a precursor or a large ligand, or was on Mo or a silicide. That check is of clean faces. Among spectators only two values were checked, water's binding among O on Ru and CO's barrier to burning among O on Rh (with 0.44 of a layer, against the measured 0.5), and the mean absolute error was 0.18 eV (20% of the mean size) in rev-vdW-DF2, 0.33 (37%) in r²SCAN+rVV10, 0.18 (21%) in optB88-vdW and 0.27 (30%) in RPBE. These are too few for a pass."], "members": [{"member": "none", "rev-vdW-DF2": 1.36, "r²SCAN+rVV10": 1.5, "optB88-vdW": 1.5, "RPBE": 1.48}, {"member": "F*, 12 in the cell, or 12.3 a nm²", "note": "On the lowest proposed path DFT couldn't converge this step's saddle, so the barrier is only an estimate, which may be too high or too low. Its own record lists doubts. ", "rev-vdW-DF2": 1.16, "r²SCAN+rVV10": 1.04, "optB88-vdW": 1.52, "RPBE": 2.03}], "agreement": {"margin": 0.05, "all methods but RPBE": {"on_each_member's_sign": {"agree": 2, "disagree": 0}, "on_each_pair's_order": {"agree": 0, "disagree": 0, "too_close_to_tell": 1}}, "all methods": {"on_each_member's_sign": {"agree": 2, "disagree": 0}, "on_each_pair's_order": {"agree": 0, "disagree": 1}}, "r²SCAN+rVV10 against rev-vdW-DF2": {"on_each_member's_sign": {"agree": 2, "disagree": 0}, "on_each_pair's_order": {"agree": 1, "disagree": 0}, "mean_difference": 0.01, "mean_absolute_difference_as_percent_of_the_mean_size": 10.3, "mean_absolute_difference_in_changes_between_members_as_percent_of_their_mean_size": 130.0}, "optB88-vdW against rev-vdW-DF2": {"on_each_member's_sign": {"agree": 2, "disagree": 0}, "on_each_pair's_order": {"agree": 0, "disagree": 0, "too_close_to_tell": 1}, "mean_difference": 0.25, "mean_absolute_difference_as_percent_of_the_mean_size": 19.8, "mean_absolute_difference_in_changes_between_members_as_percent_of_their_mean_size": 110.0}, "RPBE against rev-vdW-DF2": {"on_each_member's_sign": {"agree": 2, "disagree": 0}, "on_each_pair's_order": {"agree": 0, "disagree": 1}, "mean_difference": 0.495, "mean_absolute_difference_as_percent_of_the_mean_size": 39.3, "mean_absolute_difference_in_changes_between_members_as_percent_of_their_mean_size": 375.0}}}]}